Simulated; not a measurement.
{"material": "amorphous B₀.₇Ge₀.₃O₁.₆₅ on GaN", "family": "amorphous insulators on GaN and silicon carbide", "design": {"channel": "GaN", "host": "B", "guest": "Ge", "share": 0.3, "nitrogen": 0}, "what": "one periodic stack of amorphous B₀.₇Ge₀.₃O₁.₆₅ and GaN(0001), with two interfaces", "formula": "Ga120B34Ge15H18N120O90", "method": "Quenched from the melt with the learned potential PET-MAD, and partly relaxed in r²SCAN with the channel's inner planes held. The barriers use this stack's line-up, HSE06 edges for the channel, and dielectric-dependent PBE0 edges for the vibrating glass. The channel is two mirrored halves, whose backs are capped with hydrogen and face each other across a gap.", "check_against_measurements": {"summary": "Barriers for holes were compared with 18 photoemission values from three groups, mostly of simple oxides on GaN. A change of insulator within one group's values was 0.63 eV off, against 1.03 eV for predicting no change, but among the metal oxides alone it was hardly better than predicting no change. Barriers for electrons failed the same check (1.6 eV off, no better than no change), and oxynitrides, the interface's own dipole and the other properties are unchecked.", "properties": {"barrier for holes": {"bar": "missed, with an error in a change of 0.63 eV, where 0.5 was allowed and predicting no change gives 1.03", "least_change_taken_as_resolved": "0.65 eV"}}, "failed": {"barrier for electrons": "an error in a change of 1.63 eV, against a bar of 0.50 and 1.60 for predicting no change"}}, "known_limit": "Against 12 measured cases on GaN and SiC, ten of this method's conduction edges were within about 0.8 eV, as often high as low. MgO's was about 3 eV too low, and that of an oxide of Al and Ti 1.5 eV too high. So a change in the barrier for electrons between insulators was no better than predicting none.", "caveats": ["By our own rule, a cell is partly crystallised if its cations' strongest Bragg peak is over half a perfect crystal's. Glassy ones have 0.15 to 0.4 of it, and some lie between.", "The hybrid's gaps of these glasses can miss those of real films by about 2 eV either way. Silica's is 9.9 eV against a measured 8.9 (Afanas'ev and Stesmans, 2000), and MgO's barriers on GaN are 2.3 eV for holes and 0.1 for electrons, against a measured 1.2 and 2.8 (Supardan and colleagues, 2019)."], "quench_ps": 13.8, "partly_crystallised": false, "strongest_bragg_peak_of_the_cations": 0.17, "barriers_ev": {"electrons": 3.266, "holes": 2.464}, "r2scan_gap_at_one_k_point_ev": 2.369, "largest_force_left_ev_angstrom": 0.087, "structure_from_learned_potential": {"lattice_angstrom": [[9.567, 5.524, 0.0], [-9.567, 5.524, 0.0], [0.0, 0.0, 47.287]], "sites_fractional": [["Ga", 0.9973, 0.4964, 0.5943], ["Ga", 0.1609, 0.8376, 0.5929], ["Ga", 0.0004, 0.0053, 0.595], ["Ga", 0.1686, 0.3301, 0.591], ["Ga", 0.3334, 0.6694, 0.5914], ["Ga", 0.3318, 0.1671, 0.594], ["Ga", 0.4976, 0.5034, 0.592], ["Ga", 0.6658, 0.8368, 0.5898], ["Ga", 0.4942, 0.9941, 0.5946], ["Ga", 0.6664, 0.336, 0.5868], ["Ga", 0.8287, 0.6716, 0.5942], ["Ga", 0.8242, 0.1569, 0.5946], ["N", 0.1607, 0.6671, 0.5806], ["N", 0.3331, 0.0029, 0.5799], ["N", 0.1672, 0.1639, 0.5789], ["N", 0.3289, 0.4996, 0.5789], ["N", 0.4998, 0.8358, 0.578], ["N", 0.4993, 0.3359, 0.5794], ["N", 0.6635, 0.668, 0.5784], ["N", 0.8342, 0.0004, 0.5786], ["N", 0.661, 0.1657, 0.5803], ["N", 0.8335, 0.5048, 0.5802], ["N", 0.9925, 0.8356, 0.5796], ["N", 0.9958, 0.3262, 0.581], ["Ga", 0.1655, 0.6671, 0.5389], ["Ga", 0.3337, 0.0007, 0.5389], ["Ga", 0.1662, 0.165, 0.5382], ["Ga", 0.3328, 0.5001, 0.5378], ["Ga", 0.5002, 0.8341, 0.5376], ["Ga", 0.4982, 0.3332, 0.5377], ["Ga", 0.6669, 0.667, 0.5379], ["Ga", 0.8346, 0.0004, 0.5381], ["Ga", 0.6658, 0.1645, 0.5382], ["Ga", 0.8351, 0.5027, 0.5381], ["Ga", 0.9987, 0.8343, 0.5388], ["Ga", 0.999, 0.3317, 0.539], ["N", 0.0, 0.5, 0.5249], ["N", 0.1667, 0.8333, 0.5249], ["N", 0.0, 0.0, 0.5249], ["N", 0.1667, 0.3333, 0.5249], ["N", 0.3333, 0.6667, 0.5249], ["N", 0.3333, 0.1667, 0.5249], ["N", 0.5, 0.5, 0.5249], ["N", 0.6667, 0.8333, 0.5249], ["N", 0.5, 0.0, 0.5249], ["N", 0.6667, 0.3333, 0.5249], ["N", 0.8333, 0.6667, 0.5249], ["N", 0.8333, 0.1667, 0.5249], ["Ga", 0.0, 0.5, 0.4835], ["Ga", 0.1667, 0.8333, 0.4835], ["Ga", 0.0, 0.0, 0.4835], ["Ga", 0.1667, 0.3333, 0.4835], ["Ga", 0.3333, 0.6667, 0.4835], ["Ga", 0.3333, 0.1667, 0.4835], ["Ga", 0.5, 0.5, 0.4835], ["Ga", 0.6667, 0.8333, 0.4835], ["Ga", 0.5, 0.0, 0.4835], ["Ga", 0.6667, 0.3333, 0.4835], ["Ga", 0.8333, 0.6667, 0.4835], ["Ga", 0.8333, 0.1667, 0.4835], ["N", 0.1667, 0.6667, 0.47], ["N", 0.3333, 1.0, 0.47], ["N", 0.1667, 0.1667, 0.47], ["N", 0.3333, 0.5, 0.47], ["N", 0.5, 0.8333, 0.47], ["N", 0.5, 0.3333, 0.47], ["N", 0.6667, 0.6667, 0.47], ["N", 0.8333, 1.0, 0.47], ["N", 0.6667, 0.1667, 0.47], ["N", 0.8333, 0.5, 0.47], ["N", 0.0, 0.8333, 0.47], ["N", 1.0, 0.3333, 0.47], ["Ga", 0.1667, 0.6667, 0.4286], ["Ga", 0.3333, 1.0, 0.4286], ["Ga", 0.1667, 0.1667, 0.4286], ["Ga", 0.3333, 0.5, 0.4286], ["Ga", 0.5, 0.8333, 0.4286], ["Ga", 0.5, 0.3333, 0.4286], ["Ga", 0.6667, 0.6667, 0.4286], ["Ga", 0.8333, 1.0, 0.4286], ["Ga", 0.6667, 0.1667, 0.4286], ["Ga", 0.8333, 0.5, 0.4286], ["Ga", 0.0, 0.8333, 0.4286], ["Ga", 1.0, 0.3333, 0.4286], ["N", 0.0, 0.5, 0.415], ["N", 0.1667, 0.8333, 0.415], ["N", 0.0, 0.0, 0.415], ["N", 0.1667, 0.3333, 0.415], ["N", 0.3333, 0.6667, 0.415], ["N", 0.3333, 0.1667, 0.415], ["N", 0.5, 0.5, 0.415], ["N", 0.6667, 0.8333, 0.415], ["N", 0.5, 0.0, 0.415], ["N", 0.6667, 0.3333, 0.415], ["N", 0.8333, 0.6667, 0.415], ["N", 0.8333, 0.1667, 0.415], ["Ga", 0.0, 0.5, 0.3737], ["Ga", 0.1667, 0.8333, 0.3737], ["Ga", 0.0, 0.0, 0.3737], ["Ga", 0.1667, 0.3333, 0.3737], ["Ga", 0.3333, 0.6667, 0.3737], ["Ga", 0.3333, 0.1667, 0.3737], ["Ga", 0.5, 0.5, 0.3737], ["Ga", 0.6667, 0.8333, 0.3737], ["Ga", 0.5, 0.0, 0.3737], ["Ga", 0.6667, 0.3333, 0.3737], ["Ga", 0.8333, 0.6667, 0.3737], ["Ga", 0.8333, 0.1667, 0.3737], ["N", 0.1667, 0.6667, 0.3601], ["N", 0.3333, 1.0, 0.3601], ["N", 0.1667, 0.1667, 0.3601], ["N", 0.3333, 0.5, 0.3601], ["N", 0.5, 0.8333, 0.3601], ["N", 0.5, 0.3333, 0.3601], ["N", 0.6667, 0.6667, 0.3601], ["N", 0.8333, 1.0, 0.3601], ["N", 0.6667, 0.1667, 0.3601], ["N", 0.8333, 0.5, 0.3601], ["N", 0.0, 0.8333, 0.3601], ["N", 1.0, 0.3333, 0.3601], ["H", 0.3333, 1.0, 0.3385], ["H", 0.1667, 0.1667, 0.3385], ["H", 0.3333, 0.5, 0.3385], ["H", 0.5, 0.8333, 0.3385], ["H", 0.6667, 0.6667, 0.3385], ["H", 0.6667, 0.1667, 0.3385], ["H", 0.8333, 0.5, 0.3385], ["H", 0.0, 0.8333, 0.3385], ["H", 1.0, 0.3333, 0.3385], ["Ga", 0.0012, 0.5002, 0.0013], ["Ga", 0.1672, 0.8337, 0.9995], ["Ga", 0.0, 0.9991, 0.9995], ["Ga", 0.1644, 0.3327, 0.0003], ["Ga", 0.3325, 0.666, 0.0027], ["Ga", 0.3321, 0.1654, 0.0005], ["Ga", 0.5025, 0.4976, 0.9987], ["Ga", 0.6627, 0.8299, 0.9998], ["Ga", 0.4985, 0.9991, 0.0004], ["Ga", 0.6658, 0.3328, 0.0018], ["Ga", 0.8342, 0.6678, 0.002], ["Ga", 0.8297, 0.1722, 0.9989], ["N", 0.1668, 0.6677, 0.0149], ["N", 0.3324, 0.9995, 0.0136], ["N", 0.1637, 0.1645, 0.0139], ["N", 0.3354, 0.4988, 0.0128], ["N", 0.4993, 0.8328, 0.0147], ["N", 0.4993, 0.3315, 0.014], ["N", 0.665, 0.6656, 0.0138], ["N", 0.8323, 0.002, 0.0109], ["N", 0.6632, 0.1659, 0.0143], ["N", 0.8331, 0.4993, 0.0141], ["N", 0.0021, 0.8364, 0.0138], ["N", 0.9983, 0.3319, 0.014], ["Ga", 0.1667, 0.6672, 0.0554], ["Ga", 0.3333, 0.9998, 0.0547], ["Ga", 0.1662, 0.1661, 0.0548], ["Ga", 0.334, 0.4995, 0.0546], ["Ga", 0.5003, 0.8337, 0.0553], ["Ga", 0.4997, 0.3331, 0.055], ["Ga", 0.6658, 0.6663, 0.0548], ["Ga", 0.8335, 0.0007, 0.0539], ["Ga", 0.6662, 0.1662, 0.0551], ["Ga", 0.8336, 0.4999, 0.0552], ["Ga", 0.0012, 0.8345, 0.0549], ["Ga", 0.9998, 0.3328, 0.0549], ["N", 0.0, 0.5, 0.0685], ["N", 0.1667, 0.8333, 0.0685], ["N", 0.0, 0.0, 0.0685], ["N", 0.1667, 0.3333, 0.0685], ["N", 0.3333, 0.6667, 0.0685], ["N", 0.3333, 0.1667, 0.0685], ["N", 0.5, 0.5, 0.0685], ["N", 0.6667, 0.8333, 0.0685], ["N", 0.5, 0.0, 0.0685], ["N", 0.6667, 0.3333, 0.0685], ["N", 0.8333, 0.6667, 0.0685], ["N", 0.8333, 0.1667, 0.0685], ["Ga", 0.0, 0.5, 0.1098], ["Ga", 0.1667, 0.8333, 0.1098], ["Ga", 0.0, 0.0, 0.1098], ["Ga", 0.1667, 0.3333, 0.1098], ["Ga", 0.3333, 0.6667, 0.1098], ["Ga", 0.3333, 0.1667, 0.1098], ["Ga", 0.5, 0.5, 0.1098], ["Ga", 0.6667, 0.8333, 0.1098], ["Ga", 0.5, 0.0, 0.1098], ["Ga", 0.6667, 0.3333, 0.1098], ["Ga", 0.8333, 0.6667, 0.1098], ["Ga", 0.8333, 0.1667, 0.1098], ["N", 0.1667, 0.6667, 0.1234], ["N", 0.3333, 1.0, 0.1234], ["N", 0.1667, 0.1667, 0.1234], ["N", 0.3333, 0.5, 0.1234], ["N", 0.5, 0.8333, 0.1234], ["N", 0.5, 0.3333, 0.1234], ["N", 0.6667, 0.6667, 0.1234], ["N", 0.8333, 1.0, 0.1234], ["N", 0.6667, 0.1667, 0.1234], ["N", 0.8333, 0.5, 0.1234], ["N", 0.0, 0.8333, 0.1234], ["N", 1.0, 0.3333, 0.1234], ["Ga", 0.1667, 0.6667, 0.1648], ["Ga", 0.3333, 1.0, 0.1648], ["Ga", 0.1667, 0.1667, 0.1648], ["Ga", 0.3333, 0.5, 0.1648], ["Ga", 0.5, 0.8333, 0.1648], ["Ga", 0.5, 0.3333, 0.1648], ["Ga", 0.6667, 0.6667, 0.1648], ["Ga", 0.8333, 1.0, 0.1648], ["Ga", 0.6667, 0.1667, 0.1648], ["Ga", 0.8333, 0.5, 0.1648], ["Ga", 0.0, 0.8333, 0.1648], ["Ga", 1.0, 0.3333, 0.1648], ["N", 0.0, 0.5, 0.1783], ["N", 0.1667, 0.8333, 0.1783], ["N", 0.0, 0.0, 0.1783], ["N", 0.1667, 0.3333, 0.1783], ["N", 0.3333, 0.6667, 0.1783], ["N", 0.3333, 0.1667, 0.1783], ["N", 0.5, 0.5, 0.1783], ["N", 0.6667, 0.8333, 0.1783], ["N", 0.5, 0.0, 0.1783], ["N", 0.6667, 0.3333, 0.1783], ["N", 0.8333, 0.6667, 0.1783], ["N", 0.8333, 0.1667, 0.1783], ["Ga", 0.0, 0.5, 0.2197], ["Ga", 0.1667, 0.8333, 0.2197], ["Ga", 0.0, 0.0, 0.2197], ["Ga", 0.1667, 0.3333, 0.2197], ["Ga", 0.3333, 0.6667, 0.2197], ["Ga", 0.3333, 0.1667, 0.2197], ["Ga", 0.5, 0.5, 0.2197], ["Ga", 0.6667, 0.8333, 0.2197], ["Ga", 0.5, 0.0, 0.2197], ["Ga", 0.6667, 0.3333, 0.2197], ["Ga", 0.8333, 0.6667, 0.2197], ["Ga", 0.8333, 0.1667, 0.2197], ["N", 0.1667, 0.6667, 0.2332], ["N", 0.3333, 1.0, 0.2332], ["N", 0.1667, 0.1667, 0.2332], ["N", 0.3333, 0.5, 0.2332], ["N", 0.5, 0.8333, 0.2332], ["N", 0.5, 0.3333, 0.2332], ["N", 0.6667, 0.6667, 0.2332], ["N", 0.8333, 1.0, 0.2332], ["N", 0.6667, 0.1667, 0.2332], ["N", 0.8333, 0.5, 0.2332], ["N", 0.0, 0.8333, 0.2332], ["N", 1.0, 0.3333, 0.2332], ["H", 0.3333, 1.0, 0.2548], ["H", 0.1667, 0.1667, 0.2548], ["H", 0.3333, 0.5, 0.2548], ["H", 0.5, 0.8333, 0.2548], ["H", 0.6667, 0.6667, 0.2548], ["H", 0.6667, 0.1667, 0.2548], ["H", 0.8333, 0.5, 0.2548], ["H", 0.0, 0.8333, 0.2548], ["H", 1.0, 0.3333, 0.2548], ["O", 0.7946, 0.6856, 0.8623], ["O", 0.7498, 0.1259, 0.7229], ["B", 0.8183, 0.6977, 0.9376], ["O", 0.0994, 0.303, 0.8818], ["Ge", 0.1526, 0.6965, 0.8812], ["B", 0.9826, 0.6895, 0.7363], ["O", 0.8004, 0.1507, 0.8922], ["O", 0.9861, 0.0733, 0.6308], ["O", 0.7825, 0.3199, 0.9201], ["O", 0.1999, 0.2052, 0.9113], ["B", 0.2885, 0.2771, 0.6454], ["B", 0.935, 0.7573, 0.8677], ["B", 0.7055, 0.9713, 0.6446], ["O", 0.3468, 0.6895, 0.6291], ["O", 0.0229, 0.8292, 0.7376], ["B", 0.2776, 0.1833, 0.8353], ["O", 0.4629, 0.8175, 0.9129], ["Ge", 0.6081, 0.4293, 0.938], ["Ge", 0.8507, 0.2199, 0.8144], ["B", 0.7249, 0.5539, 0.8513], ["O", 0.4228, 0.7902, 0.7834], ["B", 0.2148, 0.3113, 0.8935], ["O", 0.8098, 0.2132, 0.962], ["B", 0.3324, 0.5578, 0.757], ["B", 0.5437, 0.7603, 0.7361], ["B", 0.8183, 0.8087, 0.8035], ["O", 0.9119, 0.3889, 0.8787], ["Ge", 0.7344, 0.2126, 0.7519], ["O", 0.883, 0.8361, 0.6997], ["O", 0.0189, 0.8939, 0.8599], ["O", 0.4454, 0.6212, 0.7396], ["O", 0.3162, 0.0554, 0.7644], ["Ge", 0.4956, 0.8338, 0.9491], ["B", 0.7152, 0.7137, 0.7565], ["O", 0.1654, 0.8141, 0.9609], ["O", 0.8676, 0.4394, 0.7934], ["O", 0.346, 0.4157, 0.886], ["O", 0.9885, 0.2483, 0.6614], ["B", 0.8355, 0.2853, 0.8974], ["O", 0.2934, 0.8597, 0.873], ["O", 0.9675, 0.6225, 0.7113], ["O", 0.5121, 0.4712, 0.9606], ["O", 0.5175, 0.8464, 0.7202], ["B", 0.5591, 0.871, 0.8918], ["O", 0.8154, 0.3926, 0.745], ["O", 0.6057, 0.9615, 0.8109], ["Ge", 0.6198, 0.0005, 0.7012], ["Ge", 0.4564, 0.347, 0.8789], ["B", 0.3841, 0.8113, 0.6427], ["O", 0.353, 0.2221, 0.6313], ["O", 0.8315, 0.0646, 0.8288], ["O", 0.8752, 0.3987, 0.6876], ["O", 0.2876, 0.2994, 0.6735], ["O", 0.0253, 0.0173, 0.9572], ["B", 0.1993, 0.6834, 0.6695], ["B", 0.0456, 0.2014, 0.6422], ["O", 0.5575, 0.1495, 0.7595], ["B", 0.9299, 0.9589, 0.9339], ["O", 0.1414, 0.9019, 0.6272], ["Ge", 0.3041, 0.2977, 0.7813], ["O", 0.669, 0.8396, 0.6305], ["O", 0.3107, 0.4539, 0.7747], ["O", 0.7147, 0.8248, 0.8158], ["O", 0.7062, 0.6172, 0.737], ["B", 0.447, 0.1713, 0.7638], ["O", 0.8262, 0.1813, 0.7783], ["O", 0.63, 0.81, 0.9614], ["O", 0.2253, 0.2703, 0.7214], ["O", 0.3163, 0.1617, 0.962], ["O", 0.7459, 0.2856, 0.8293], ["Ge", 0.6464, 0.6708, 0.6442], ["O", 0.8759, 0.8271, 0.9246], ["O", 0.0379, 0.0415, 0.7238], ["O", 0.7804, 0.7197, 0.7809], ["O", 0.107, 0.7223, 0.6591], ["O", 0.161, 0.3167, 0.962], ["O", 0.6715, 0.8066, 0.7491], ["O", 0.2994, 0.9107, 0.7252], ["O", 0.0265, 0.511, 0.9632], ["O", 0.1594, 0.5481, 0.6749], ["B", 0.9826, 0.9017, 0.7202], ["O", 0.8439, 0.6853, 0.9645], ["O", 0.5169, 0.3135, 0.9105], ["B", 0.7956, 0.417, 0.8181], ["O", 0.7381, 0.0837, 0.6287], ["O", 0.9614, 0.6242, 0.7615], ["O", 0.6949, 0.9084, 0.8973], ["O", 0.9539, 0.8746, 0.8113], ["O", 0.1666, 0.5829, 0.857], ["O", 0.7923, 0.5254, 0.8302], ["O", 0.9445, 0.4417, 0.6303], ["B", 0.0428, 0.9454, 0.833], ["Ge", 0.3513, 0.0251, 0.6963], ["B", 0.2922, 0.735, 0.7709], ["O", 0.1432, 0.1688, 0.7667], ["O", 0.3737, 0.8621, 0.8269], ["Ge", 0.9973, 0.4124, 0.6628], ["O", 0.4568, 0.2969, 0.7695], ["O", 0.2398, 0.6086, 0.7586], ["O", 0.5002, 0.5306, 0.6299], ["Ge", 0.7432, 0.6626, 0.7013], ["O", 0.9918, 0.6884, 0.8812], ["O", 0.2064, 0.9625, 0.6743], ["B", 0.1349, 0.1577, 0.7379], ["O", 0.591, 0.4604, 0.8574], ["O", 0.338, 0.7916, 0.671], ["O", 0.6949, 0.9603, 0.6731], ["O", 0.1846, 0.3044, 0.6313], ["O", 0.323, 0.298, 0.8181], ["O", 0.7514, 0.5197, 0.6878], ["O", 0.3301, 0.6861, 0.9623], ["B", 0.7623, 0.2849, 0.9479], ["B", 0.8811, 0.4868, 0.7663], ["B", 0.8027, 0.0382, 0.903], ["B", 0.3959, 0.8696, 0.8553], ["Ge", 0.0556, 0.4031, 0.8599], ["O", 0.4465, 0.9416, 0.6316], ["O", 0.0223, 0.3386, 0.8254], ["O", 0.5195, 0.8834, 0.8651], ["Ge", 0.1595, 0.6632, 0.9492], ["O", 0.735, 0.5817, 0.9213], ["O", 0.2305, 0.8145, 0.7703], ["O", 0.3714, 0.1876, 0.7057], ["O", 0.1628, 0.0641, 0.8264], ["O", 0.9094, 0.0555, 0.9203], ["B", 0.7159, 0.9474, 0.8191], ["O", 0.6168, 0.6685, 0.6803], ["O", 0.8008, 0.6816, 0.6323], ["Ge", 0.1889, 0.1895, 0.9477], ["O", 0.5037, 0.984, 0.962], ["O", 0.6784, 0.3385, 0.9607], ["O", 0.1659, 0.6326, 0.9138], ["B", 0.28, 0.9276, 0.753], ["B", 0.2955, 0.2505, 0.6994], ["B", 0.8647, 0.5103, 0.6963], ["O", 0.3473, 0.1921, 0.8599], ["B", 0.4676, 0.8704, 0.807], ["B", 0.1523, 0.8624, 0.6535], ["O", 0.5211, 0.0703, 0.6878]]}, "structure_after_r2scan": {"lattice_angstrom": [[9.567, 5.524, 0.0], [-9.567, 5.524, 0.0], [0.0, 0.0, 47.287]], "sites_fractional": [["Ga", 0.0053, 0.4974, 0.5954], ["Ga", 0.1644, 0.8352, 0.5932], ["Ga", 0.0046, 0.0072, 0.5947], ["Ga", 0.1733, 0.3316, 0.5914], ["Ga", 0.3373, 0.6706, 0.5911], ["Ga", 0.3374, 0.1696, 0.5933], ["Ga", 0.5034, 0.506, 0.5929], ["Ga", 0.6701, 0.8364, 0.5905], ["Ga", 0.4985, 0.9944, 0.5945], ["Ga", 0.6697, 0.3364, 0.5874], ["Ga", 0.8359, 0.6726, 0.5944], ["Ga", 0.8287, 0.1575, 0.5944], ["N", 0.1652, 0.6668, 0.58], ["N", 0.3359, 0.0024, 0.5804], ["N", 0.1716, 0.1658, 0.5787], ["N", 0.3344, 0.5007, 0.5792], ["N", 0.5052, 0.8365, 0.5779], ["N", 0.5042, 0.3387, 0.5792], ["N", 0.6693, 0.669, 0.5787], ["N", 0.8377, 0.0003, 0.5786], ["N", 0.6649, 0.1662, 0.5805], ["N", 0.8395, 0.5039, 0.5811], ["N", 0.9986, 0.8381, 0.5798], ["N", 0.9998, 0.3265, 0.5811], ["Ga", 0.1659, 0.6668, 0.5388], ["Ga", 0.3337, 0.0003, 0.5391], ["Ga", 0.1665, 0.1654, 0.5381], ["Ga", 0.3335, 0.5001, 0.5381], ["Ga", 0.5009, 0.8341, 0.5376], ["Ga", 0.4991, 0.3339, 0.5378], ["Ga", 0.6673, 0.6672, 0.5381], ["Ga", 0.8347, 0.0001, 0.5382], ["Ga", 0.6661, 0.1646, 0.5384], ["Ga", 0.8361, 0.5028, 0.5386], ["Ga", 0.9994, 0.8347, 0.5389], ["Ga", 0.9996, 0.332, 0.5392], ["N", 0.0, 0.5, 0.5249], ["N", 0.1667, 0.8333, 0.5249], ["N", 0.0, 0.0, 0.5249], ["N", 0.1667, 0.3333, 0.5249], ["N", 0.3333, 0.6667, 0.5249], ["N", 0.3333, 0.1667, 0.5249], ["N", 0.5, 0.5, 0.5249], ["N", 0.6667, 0.8333, 0.5249], ["N", 0.5, 0.0, 0.5249], ["N", 0.6667, 0.3333, 0.5249], ["N", 0.8333, 0.6667, 0.5249], ["N", 0.8333, 0.1667, 0.5249], ["Ga", 0.0, 0.5, 0.4835], ["Ga", 0.1667, 0.8333, 0.4835], ["Ga", 0.0, 0.0, 0.4835], ["Ga", 0.1667, 0.3333, 0.4835], ["Ga", 0.3333, 0.6667, 0.4835], ["Ga", 0.3333, 0.1667, 0.4835], ["Ga", 0.5, 0.5, 0.4835], ["Ga", 0.6667, 0.8333, 0.4835], ["Ga", 0.5, 0.0, 0.4835], ["Ga", 0.6667, 0.3333, 0.4835], ["Ga", 0.8333, 0.6667, 0.4835], ["Ga", 0.8333, 0.1667, 0.4835], ["N", 0.1667, 0.6667, 0.47], ["N", 0.3333, 1.0, 0.47], ["N", 0.1667, 0.1667, 0.47], ["N", 0.3333, 0.5, 0.47], ["N", 0.5, 0.8333, 0.47], ["N", 0.5, 0.3333, 0.47], ["N", 0.6667, 0.6667, 0.47], ["N", 0.8333, 1.0, 0.47], ["N", 0.6667, 0.1667, 0.47], ["N", 0.8333, 0.5, 0.47], ["N", 0.0, 0.8333, 0.47], ["N", 1.0, 0.3333, 0.47], ["Ga", 0.1667, 0.6667, 0.4286], ["Ga", 0.3333, 1.0, 0.4286], ["Ga", 0.1667, 0.1667, 0.4286], ["Ga", 0.3333, 0.5, 0.4286], ["Ga", 0.5, 0.8333, 0.4286], ["Ga", 0.5, 0.3333, 0.4286], ["Ga", 0.6667, 0.6667, 0.4286], ["Ga", 0.8333, 1.0, 0.4286], ["Ga", 0.6667, 0.1667, 0.4286], ["Ga", 0.8333, 0.5, 0.4286], ["Ga", 0.0, 0.8333, 0.4286], ["Ga", 1.0, 0.3333, 0.4286], ["N", 0.0, 0.5, 0.415], ["N", 0.1667, 0.8333, 0.415], ["N", 0.0, 0.0, 0.415], ["N", 0.1667, 0.3333, 0.415], ["N", 0.3333, 0.6667, 0.415], ["N", 0.3333, 0.1667, 0.415], ["N", 0.5, 0.5, 0.415], ["N", 0.6667, 0.8333, 0.415], ["N", 0.5, 0.0, 0.415], ["N", 0.6667, 0.3333, 0.415], ["N", 0.8333, 0.6667, 0.415], ["N", 0.8333, 0.1667, 0.415], ["Ga", 0.0, 0.5, 0.3737], ["Ga", 0.1667, 0.8333, 0.3737], ["Ga", 0.0, 0.0, 0.3737], ["Ga", 0.1667, 0.3333, 0.3737], ["Ga", 0.3333, 0.6667, 0.3737], ["Ga", 0.3333, 0.1667, 0.3737], ["Ga", 0.5, 0.5, 0.3737], ["Ga", 0.6667, 0.8333, 0.3737], ["Ga", 0.5, 0.0, 0.3737], ["Ga", 0.6667, 0.3333, 0.3737], ["Ga", 0.8333, 0.6667, 0.3737], ["Ga", 0.8333, 0.1667, 0.3737], ["N", 0.1667, 0.6667, 0.3601], ["N", 0.3333, 1.0, 0.3601], ["N", 0.1667, 0.1667, 0.3601], ["N", 0.3333, 0.5, 0.3601], ["N", 0.5, 0.8333, 0.3601], ["N", 0.5, 0.3333, 0.3601], ["N", 0.6667, 0.6667, 0.3601], ["N", 0.8333, 1.0, 0.3601], ["N", 0.6667, 0.1667, 0.3601], ["N", 0.8333, 0.5, 0.3601], ["N", 0.0, 0.8333, 0.3601], ["N", 1.0, 0.3333, 0.3601], ["H", 0.3333, 1.0, 0.3385], ["H", 0.1667, 0.1667, 0.3385], ["H", 0.3333, 0.5, 0.3385], ["H", 0.5, 0.8333, 0.3385], ["H", 0.6667, 0.6667, 0.3385], ["H", 0.6667, 0.1667, 0.3385], ["H", 0.8333, 0.5, 0.3385], ["H", 0.0, 0.8333, 0.3385], ["H", 1.0, 0.3333, 0.3385], ["Ga", 0.0005, 0.4998, 0.0013], ["Ga", 0.1666, 0.8337, 0.9995], ["Ga", 0.9993, 0.9997, 0.9999], ["Ga", 0.1639, 0.3326, 0.0003], ["Ga", 0.3322, 0.6663, 0.0028], ["Ga", 0.3315, 0.165, 0.0007], ["Ga", 0.5014, 0.4972, 0.9988], ["Ga", 0.6621, 0.83, 0.9999], ["Ga", 0.4983, 0.9994, 0.0006], ["Ga", 0.665, 0.3329, 0.0022], ["Ga", 0.8336, 0.6675, 0.0016], ["Ga", 0.8291, 0.1728, 0.9991], ["N", 0.1665, 0.6678, 0.0149], ["N", 0.3319, 0.999, 0.0136], ["N", 0.1634, 0.1647, 0.014], ["N", 0.3347, 0.4989, 0.0128], ["N", 0.499, 0.8329, 0.0148], ["N", 0.4984, 0.3314, 0.0141], ["N", 0.6649, 0.6656, 0.0137], ["N", 0.8315, 0.0024, 0.0111], ["N", 0.6625, 0.1659, 0.0146], ["N", 0.833, 0.4994, 0.0141], ["N", 0.001, 0.836, 0.0136], ["N", 0.9982, 0.3319, 0.014], ["Ga", 0.1666, 0.6672, 0.0554], ["Ga", 0.3332, 0.9997, 0.0547], ["Ga", 0.1662, 0.1663, 0.0549], ["Ga", 0.3338, 0.4995, 0.0546], ["Ga", 0.5002, 0.8337, 0.0554], ["Ga", 0.4996, 0.3331, 0.0551], ["Ga", 0.6658, 0.6663, 0.0547], ["Ga", 0.8332, 0.0007, 0.0539], ["Ga", 0.666, 0.1663, 0.0553], ["Ga", 0.8336, 0.4999, 0.0552], ["Ga", 0.0009, 0.8342, 0.0548], ["Ga", 0.9998, 0.3329, 0.0549], ["N", 0.0, 0.5, 0.0685], ["N", 0.1667, 0.8333, 0.0685], ["N", 0.0, 0.0, 0.0685], ["N", 0.1667, 0.3333, 0.0685], ["N", 0.3333, 0.6667, 0.0685], ["N", 0.3333, 0.1667, 0.0685], ["N", 0.5, 0.5, 0.0685], ["N", 0.6667, 0.8333, 0.0685], ["N", 0.5, 0.0, 0.0685], ["N", 0.6667, 0.3333, 0.0685], ["N", 0.8333, 0.6667, 0.0685], ["N", 0.8333, 0.1667, 0.0685], ["Ga", 0.0, 0.5, 0.1098], ["Ga", 0.1667, 0.8333, 0.1098], ["Ga", 0.0, 0.0, 0.1098], ["Ga", 0.1667, 0.3333, 0.1098], ["Ga", 0.3333, 0.6667, 0.1098], ["Ga", 0.3333, 0.1667, 0.1098], ["Ga", 0.5, 0.5, 0.1098], ["Ga", 0.6667, 0.8333, 0.1098], ["Ga", 0.5, 0.0, 0.1098], ["Ga", 0.6667, 0.3333, 0.1098], ["Ga", 0.8333, 0.6667, 0.1098], ["Ga", 0.8333, 0.1667, 0.1098], ["N", 0.1667, 0.6667, 0.1234], ["N", 0.3333, 1.0, 0.1234], ["N", 0.1667, 0.1667, 0.1234], ["N", 0.3333, 0.5, 0.1234], ["N", 0.5, 0.8333, 0.1234], ["N", 0.5, 0.3333, 0.1234], ["N", 0.6667, 0.6667, 0.1234], ["N", 0.8333, 1.0, 0.1234], ["N", 0.6667, 0.1667, 0.1234], ["N", 0.8333, 0.5, 0.1234], ["N", 0.0, 0.8333, 0.1234], ["N", 1.0, 0.3333, 0.1234], ["Ga", 0.1667, 0.6667, 0.1648], ["Ga", 0.3333, 1.0, 0.1648], ["Ga", 0.1667, 0.1667, 0.1648], ["Ga", 0.3333, 0.5, 0.1648], ["Ga", 0.5, 0.8333, 0.1648], ["Ga", 0.5, 0.3333, 0.1648], ["Ga", 0.6667, 0.6667, 0.1648], ["Ga", 0.8333, 1.0, 0.1648], ["Ga", 0.6667, 0.1667, 0.1648], ["Ga", 0.8333, 0.5, 0.1648], ["Ga", 0.0, 0.8333, 0.1648], ["Ga", 1.0, 0.3333, 0.1648], ["N", 0.0, 0.5, 0.1783], ["N", 0.1667, 0.8333, 0.1783], ["N", 0.0, 0.0, 0.1783], ["N", 0.1667, 0.3333, 0.1783], ["N", 0.3333, 0.6667, 0.1783], ["N", 0.3333, 0.1667, 0.1783], ["N", 0.5, 0.5, 0.1783], ["N", 0.6667, 0.8333, 0.1783], ["N", 0.5, 0.0, 0.1783], ["N", 0.6667, 0.3333, 0.1783], ["N", 0.8333, 0.6667, 0.1783], ["N", 0.8333, 0.1667, 0.1783], ["Ga", 0.0, 0.5, 0.2197], ["Ga", 0.1667, 0.8333, 0.2197], ["Ga", 0.0, 0.0, 0.2197], ["Ga", 0.1667, 0.3333, 0.2197], ["Ga", 0.3333, 0.6667, 0.2197], ["Ga", 0.3333, 0.1667, 0.2197], ["Ga", 0.5, 0.5, 0.2197], ["Ga", 0.6667, 0.8333, 0.2197], ["Ga", 0.5, 0.0, 0.2197], ["Ga", 0.6667, 0.3333, 0.2197], ["Ga", 0.8333, 0.6667, 0.2197], ["Ga", 0.8333, 0.1667, 0.2197], ["N", 0.1667, 0.6667, 0.2332], ["N", 0.3333, 1.0, 0.2332], ["N", 0.1667, 0.1667, 0.2332], ["N", 0.3333, 0.5, 0.2332], ["N", 0.5, 0.8333, 0.2332], ["N", 0.5, 0.3333, 0.2332], ["N", 0.6667, 0.6667, 0.2332], ["N", 0.8333, 1.0, 0.2332], ["N", 0.6667, 0.1667, 0.2332], ["N", 0.8333, 0.5, 0.2332], ["N", 0.0, 0.8333, 0.2332], ["N", 1.0, 0.3333, 0.2332], ["H", 0.3333, 1.0, 0.2548], ["H", 0.1667, 0.1667, 0.2548], ["H", 0.3333, 0.5, 0.2548], ["H", 0.5, 0.8333, 0.2548], ["H", 0.6667, 0.6667, 0.2548], ["H", 0.6667, 0.1667, 0.2548], ["H", 0.8333, 0.5, 0.2548], ["H", 0.0, 0.8333, 0.2548], ["H", 1.0, 0.3333, 0.2548], ["O", 0.7999, 0.6867, 0.8614], ["O", 0.795, 0.1339, 0.7229], ["B", 0.8116, 0.6899, 0.9376], ["O", 0.0902, 0.2979, 0.8843], ["Ge", 0.1529, 0.6971, 0.8818], ["B", 0.004, 0.685, 0.744], ["O", 0.7949, 0.1476, 0.8934], ["O", 0.0013, 0.0743, 0.6312], ["O", 0.7738, 0.3165, 0.9206], ["O", 0.1934, 0.1947, 0.9117], ["B", 0.3048, 0.2821, 0.645], ["B", 0.9381, 0.7572, 0.8682], ["B", 0.7292, 0.9753, 0.645], ["O", 0.3542, 0.6933, 0.6285], ["O", 0.0388, 0.8245, 0.7448], ["B", 0.2855, 0.1763, 0.8362], ["O", 0.4625, 0.8214, 0.913], ["Ge", 0.6029, 0.4262, 0.9385], ["Ge", 0.8596, 0.2121, 0.8161], ["B", 0.7209, 0.5485, 0.8541], ["O", 0.4385, 0.8024, 0.7818], ["B", 0.2063, 0.3016, 0.8944], ["O", 0.8081, 0.215, 0.9624], ["B", 0.3753, 0.552, 0.7601], ["B", 0.5694, 0.7694, 0.7367], ["B", 0.8129, 0.8009, 0.8059], ["O", 0.9102, 0.3881, 0.8803], ["Ge", 0.7646, 0.2122, 0.7518], ["O", 0.9167, 0.8331, 0.7033], ["O", 0.0242, 0.8942, 0.8608], ["O", 0.4605, 0.6355, 0.7389], ["O", 0.347, 0.0147, 0.7671], ["Ge", 0.4963, 0.8359, 0.9491], ["B", 0.7267, 0.7067, 0.7587], ["O", 0.163, 0.813, 0.961], ["O", 0.7839, 0.4038, 0.7919], ["O", 0.3356, 0.4037, 0.8857], ["O", 0.0102, 0.2516, 0.6627], ["B", 0.8305, 0.2826, 0.8984], ["O", 0.2918, 0.8571, 0.8714], ["O", 0.0032, 0.6239, 0.719], ["O", 0.5063, 0.4683, 0.9608], ["O", 0.553, 0.8607, 0.7205], ["B", 0.5561, 0.8659, 0.8913], ["O", 0.8286, 0.3896, 0.7448], ["O", 0.6129, 0.9668, 0.8117], ["Ge", 0.6604, 0.012, 0.7016], ["Ge", 0.4514, 0.3407, 0.8799], ["B", 0.4073, 0.816, 0.6428], ["O", 0.3658, 0.2248, 0.6304], ["O", 0.8359, 0.056, 0.8306], ["O", 0.9261, 0.4137, 0.6912], ["O", 0.3085, 0.3059, 0.6731], ["O", 0.021, 0.0136, 0.958], ["B", 0.2426, 0.6872, 0.6734], ["B", 0.0612, 0.2024, 0.6428], ["O", 0.5838, 0.1193, 0.7571], ["B", 0.9236, 0.9544, 0.935], ["O", 0.1269, 0.8518, 0.6294], ["Ge", 0.3482, 0.2884, 0.7813], ["O", 0.6824, 0.8401, 0.6312], ["O", 0.4022, 0.4589, 0.7728], ["O", 0.7068, 0.8166, 0.8172], ["O", 0.7217, 0.6135, 0.7388], ["B", 0.474, 0.1364, 0.7646], ["O", 0.859, 0.1945, 0.7796], ["O", 0.6302, 0.8112, 0.9615], ["O", 0.263, 0.2726, 0.7216], ["O", 0.3124, 0.1564, 0.9623], ["O", 0.7489, 0.267, 0.8314], ["Ge", 0.6616, 0.6713, 0.6456], ["O", 0.8695, 0.822, 0.926], ["O", 0.0864, 0.0394, 0.7237], ["O", 0.7762, 0.7045, 0.7846], ["O", 0.1427, 0.7231, 0.6676], ["O", 0.1595, 0.3134, 0.962], ["O", 0.6928, 0.8065, 0.7507], ["O", 0.3109, 0.9142, 0.7209], ["O", 0.0286, 0.5097, 0.9633], ["O", 0.2068, 0.5511, 0.677], ["B", 0.0142, 0.8972, 0.7243], ["O", 0.8359, 0.665, 0.964], ["O", 0.5086, 0.3063, 0.9118], ["B", 0.7682, 0.3905, 0.8204], ["O", 0.7571, 0.087, 0.6293], ["O", 0.9531, 0.6093, 0.7684], ["O", 0.6925, 0.9048, 0.8966], ["O", 0.9494, 0.8778, 0.813], ["O", 0.1651, 0.5804, 0.8583], ["O", 0.7803, 0.4961, 0.8365], ["O", 0.9906, 0.4597, 0.6326], ["B", 0.0412, 0.9492, 0.8343], ["Ge", 0.3888, 0.0345, 0.6935], ["B", 0.3075, 0.712, 0.7706], ["O", 0.1857, 0.1679, 0.7667], ["O", 0.3757, 0.8574, 0.8256], ["Ge", 0.0392, 0.4245, 0.665], ["O", 0.4854, 0.2621, 0.77], ["O", 0.2687, 0.5743, 0.769], ["O", 0.5115, 0.5354, 0.631], ["Ge", 0.7736, 0.6624, 0.7036], ["O", 0.9924, 0.6888, 0.8829], ["O", 0.2587, 0.9772, 0.668], ["B", 0.177, 0.1579, 0.7379], ["O", 0.5845, 0.4746, 0.8613], ["O", 0.3807, 0.7973, 0.6718], ["O", 0.7316, 0.9671, 0.6735], ["O", 0.1985, 0.3067, 0.6312], ["O", 0.3583, 0.2852, 0.818], ["O", 0.7985, 0.5296, 0.6906], ["O", 0.3311, 0.6882, 0.9625], ["B", 0.7562, 0.2827, 0.9483], ["B", 0.8563, 0.4723, 0.7684], ["B", 0.7975, 0.0343, 0.9036], ["B", 0.3935, 0.8611, 0.8542], ["Ge", 0.054, 0.4014, 0.8619], ["O", 0.4675, 0.9466, 0.6317], ["O", 0.027, 0.3384, 0.8274], ["O", 0.5137, 0.8687, 0.8644], ["Ge", 0.1598, 0.6633, 0.9494], ["O", 0.7255, 0.5778, 0.9207], ["O", 0.2326, 0.7667, 0.7595], ["O", 0.4083, 0.1973, 0.702], ["O", 0.1579, 0.0721, 0.8277], ["O", 0.9013, 0.0502, 0.9216], ["B", 0.7166, 0.943, 0.8206], ["O", 0.6475, 0.6678, 0.6821], ["O", 0.8106, 0.6769, 0.6325], ["Ge", 0.1857, 0.1847, 0.948], ["O", 0.5053, 0.986, 0.9621], ["O", 0.6724, 0.3355, 0.9613], ["O", 0.171, 0.6355, 0.9141], ["B", 0.2982, 0.9031, 0.7492], ["B", 0.3274, 0.2564, 0.6982], ["B", 0.9096, 0.5201, 0.7013], ["O", 0.3468, 0.1823, 0.862], ["B", 0.4755, 0.8744, 0.8063], ["B", 0.1765, 0.8507, 0.6553], ["O", 0.5625, 0.0831, 0.6884]]}, "definitions": "The barrier for holes is the channel's valence edge less the insulator's, and that for electrons is the insulator's conduction edge less the channel's. By our own rule, the glass's valence edge passes over one filled level for every 20 anions, which in oxides usually puts it 0.2 to 0.7 eV under the highest, and with nitrogen can put it further. Its conduction edge passes over up to as many empty levels that are spread over fewer than ten atoms.", "run_times": ["r²SCAN and HSE06 on the channel's crystal (4 atoms): 11 s on 16 vCPUs (Intel Xeon).", "melt, quench and vibrations of the glass with PET-MAD, 6 runs (122 atoms): 2,634 to 3,146 s each on 4 vCPUs (AMD EPYC).", "r²SCAN relaxation of the glass in the DFT code, 6 runs (122 atoms): 515 to 934 s each on 16 vCPUs (AMD EPYC, Intel Xeon).", "levels of the glass in the DFT code, once with HSE06 and twice with dielectric-dependent PBE0, 6 runs (122 atoms): 294 to 739 s each on 16 vCPUs (AMD EPYC, Intel Xeon).", "melt and quench of the insulator on the channel with PET-MAD, 10 runs (307 atoms): 1,270 to 3,228 s each on 16 vCPUs (AMD EPYC).", "r²SCAN relaxation of the stack in the DFT code, 10 runs (397 atoms): 506 to 1,417 s each on 16 vCPUs (Intel Xeon)."]}